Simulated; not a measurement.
{"formula": "HfAl2", "space_group": "P6_3/mmc", "property": "orbital make-up of the electronic states", "method": {"name": "r²SCAN, with Löwdin's projections of the states", "program": "our DFT code", "known_error": "In our tests on 61 crystals, our DFT code and VASP agreed within 0.05 eV on a centre and 1 point on a share nine times in ten, but another choice of orbitals often changes a share by 10 to 60% of itself, and typically moves a centre by 0.1 eV, or by 0.3 for an early metal's d and 0.7 for a metal's p."}, "notes": ["Our DFT code projects the states on free atoms' orbitals, made orthogonal by Löwdin's method, and our own script averages over energy, so counts and shares are approximate.", "A shell's centre is the mean energy of the middle 80% of its filled states, over all its element's atoms, and its marks are the means around their 10% and 90% points. Its count includes its share of the bonds, so a formally empty shell has one too.", "Energies are from the Fermi level, and states are counted down to −17 eV. A shell may have gaps between its marks, so its centre is a mean and needn't be a level. Weight in a distant band can pull a mark far out, and the centre too.", "Densities of states are of both spins, and are converged to about 5%, except beside narrow peaks and in dips. Those at the Fermi level are averaged over about 0.1 eV, so beside a steep edge they take in its tail.", "The rest of the states lies in shells that aren't named, such as most elements' outer s, or in no orbital, as between the atoms. Most metals' empty p shells aren't projected on, so their neighbours' counts and shares take in part of that weight.", "These states are calculated without spin–orbit coupling, which would split Hf 5d."], "caution": "The crystal's structure or ground state is in some doubt; see the notes after the results.", "values": {"filled_shells": {"Hf 5d": {"electrons_per_atom": 3.2, "centre_eV": -1.99, "lower_mark_eV": -5.5, "upper_mark_eV": -0.4}, "Al 3p": {"electrons_per_atom": 2.3, "centre_eV": -4.03, "lower_mark_eV": -8.2, "upper_mark_eV": -1.3}}, "states_at_the_fermi_level_per_eV_per_atom": 0.28, "mean_states_per_eV_per_atom_in_ranges_from_the_fermi_level": {"−1.5 to 0 eV": 0.51, "−0.3 to 0 eV": 0.33, "0 to 0.3 eV": 0.23, "0 to 1.5 eV": 0.48}, "shares_at_the_fermi_level_percent": {"Hf 5d": 79, "Al 3p": 12, "the rest": 9}, "states_at_the_fermi_level_per_eV_per_atom_of_its_element": {"Hf 5d": 0.67, "Al 3p": 0.051}}, "structure": {"cell": {"a": 5.232, "c": 8.645}, "sites": [["Hf", "4f", "1/3", "2/3", 0.0643], ["Al", "2a", 0, 0, 0], ["Al", "6h", 0.8292, 0.6584, 0.25]], "relaxed_in": "r²SCAN", "starting_structure": "a calculated one from the Materials Project"}, "ground_state": {"method": "r²SCAN", "program": "our DFT code", "energy_above_hull_meV_per_atom": 0, "magnetic_order": "none"}, "notes_on_the_results": {"notes": ["Within 1.5 eV of the Fermi level the density of states, per eV and atom and averaged over about 0.1 eV, is highest (0.70) at −0.90 eV. Within 1.5 eV of the Fermi level it is lowest (0.21) at +0.15 eV.", "The remaining notes are on the crystal's structure and ground state.", "Learned potentials relaxed some other structures of this formula and put them higher, and DFT didn't calculate them, so one may still be lower."]}, "run_times": {"this_property": ["Our DFT code, r²SCAN single point with density of states (12 atoms, 256 k-points, 1,800-point k-mesh for the density of states): 8 s on 16 vCPUs (AMD EPYC)."]}}